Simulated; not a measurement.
{"formula": "EuAu2Al2", "space_group": "P4/nmm", "property": "phonon-limited electrical resistivity", "method": {"name": "Harmonic phonons and their coupling to each spin's electrons by linear response in PBEsol, without spin–orbit coupling, and then the Boltzmann equation with the spins held in the ground state's order, whose result our own script scales to the converged plasma energies", "program": "dft", "known_error": "It leaves out magnons and disorder of the spins, and in our tests it gave 0.24 to 0.79 times the measured resistivities of seven magnets that are ordered at 300 K, and Fe's current a polarisation of 21%, against 77% measured in a film (arXiv:2412.20531), but no crystal in those tests has f electrons among its bands."}, "notes": ["The mesh of phonons stands for a supercell 12 Å wide.", "The resistivity that is given without an axis is the inverse of the conductivity's mean over directions, any mean free path is a mean too, and each plasma energy a root mean square.", "Magnons and disorder of the spins are left out. They add to the resistivity and mix the two spins' currents, the more so the nearer the ordering temperature is, which isn't calculated here. PBEsol treats the f electrons of Eu as ordinary band electrons, which is wrong where they are nearly localised. Spin–orbit coupling, which mixes the spins, is left out too, and may matter with Au.", "A magnet's phonons are interpolated plainly, with no correction from the mesh for the Fermi surface, which can put λ a fifth or more off.", "These numbers are for spins that are held in order, which can itself make directions differ. If the real crystal orders only below 300 K, or not at all, then at 300 K its current isn't polarised, and any disordered moments may scatter more than the phonons do.", "It's in PBEsol since we don't run r²SCAN's linear response on magnets.", "The remaining notes are on the crystal's structure and ground state.", "r²SCAN puts Eu's filled 4f levels too high, which narrows the gap of a compound of divalent Eu or closes it, and its volume can be 5% too small.", "r²SCAN can choose the wrong magnetic order in a metal."], "caution": "Some of these results are doubtful; see the notes after them.", "values": {"resistivity_300K_microohm_cm": 29, "resistivity_by_axis_300K_microohm_cm": {"a": 23, "c": 54}, "current_weighted_mean_free_path_300K_nm": 5.5, "size_of_the_currents_spin_polarisation_percent": 0, "carriers_by_spin": {"each": {"plasma_energy_eV": 2.7, "states_at_fermi_level_per_eV_per_atom": 0.35, "electron_phonon_coupling_lambda": 0.35, "transport_electron_phonon_coupling": 0.37}}}, "structure": {"origin_choice": 2, "cell": {"a": 4.432, "c": 10.466}, "sites": [["Eu", "2c", 0.25, 0.25, 0.2488], ["Au", "2a", 0.75, 0.25, 0], ["Au", "2c", 0.25, 0.25, 0.6304], ["Al", "2b", 0.75, 0.25, 0.5], ["Al", "2c", 0.25, 0.25, 0.8721]], "relaxed_in": "r²SCAN", "starting_structure": "a calculated one from the Materials Project"}, "ground_state": {"method": "r²SCAN", "program": "dft", "energy_above_hull_meV_per_atom": 0, "magnetic_order": "antiferromagnetic"}, "notes_on_the_results": {"notes": ["The values aren't for the structure given, but for the one to which it relaxes again in PBEsol, where its volume is 2.6% smaller. The moments within its atoms' spheres are 2% below the ground state's.", "The two spins conduct alike along every direction, so the current isn't polarised.", "Any mean free path isn't scaled to the converged plasma energies, and its convergence wasn't checked. With an eighth of the points on the mesh for the Fermi surface, the resistivity differs by up to 3%. For a spin that carries much of the current, the density of states on the mesh for the Fermi surface is 4% above the converged one, so λ is probably about as much too high. The phonons' own mesh wasn't refined. At q = (0, 0, 0.5), q = (0.25, 0.25, 0) and q = (0.5, 0, 0.5) in the reciprocal axes of the cell that is given, where a distortion would double the magnetic cell, the phonons are merely interpolated, so an instability there could be missed.", "The remaining notes are on the crystal's structure and ground state.", "Spin–orbit coupling takes the ground state's density of states at the Fermi level from 0.64 to 0.86 per eV per atom. So large a change may come from a sharp peak, and is then unreliable."]}, "run_times": {"this_property": ["PBEsol single point (20 atoms, 36 k-points, spin-polarised): 28 s on 4 vCPUs (Intel Xeon).", "PBEsol single point (20 atoms, 216 k-points, spin-polarised): 38 s on 16 vCPUs (Intel Xeon).", "PBEsol relaxation (20 atoms, 100 k-points, spin-polarised, 4 steps): 32 s on 16 vCPUs (Intel Xeon).", "PBEsol DFPT electron–phonon coupling with its ground state and Boltzmann resistivity (20 atoms, 108 k-points, 4-point q-mesh, 2,048-point fine k- and q-mesh, spin-polarised): 2.8 h on 60 vCPUs (Intel Xeon).", "Together these used 171 vCPU-hours."]}}